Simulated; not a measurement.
{"formula": "GeSbF5", "space_group": "P1", "property": "phonon spectrum", "method": {"name": "harmonic phonons by finite displacements in r²SCAN+rVV10", "program": "The DFT code for the forces and phonopy 4.13 for the interpolation, with our own scripts for the force constants and sums", "known_error": "In our tests of r²SCAN on insulators without moments, the highest optical frequency at Γ, without any longitudinal shift, was typically 1.3% from the measured one (91 crystals) and the entropy at 298 K 1.2% (62), with nine in ten within about 6 and 4%, but one soft polar mode was 30% too low."}, "notes": ["The force constants are from frozen waves at 8 distinct wavevectors, on a superlattice that is at least 12 Å across. 2 further waves were calculated apart, and the interpolation doesn't use them.", "The LO–TO splitting is from Born charges and ε∞ found by perturbation theory with r²SCAN.", "The optical frequencies at Γ are without the shift of the longitudinal modes.", "The sums over the modes are given whether or not the crystal survives to each temperature, and leave out anharmonicity and thermal expansion.", "An instability between the calculated wavevectors could be missed, as could a weak one to a uniform strain.", "The Debye temperature is that of a Debye spectrum with the same mean frequency, and can lie far from the usual one, which rests on the sound waves.", "Wavevectors q are in the reciprocal axes of the conventional cell.", "The values leave out spin–orbit coupling.", "The remaining notes are on the crystal's structure and ground state.", "The gap of a halide in r²SCAN+rVV10 is typically 25 to 35% too narrow, by our tests.", "With spin–orbit coupling a gap in r²SCAN+rVV10 is usually too narrow, so it needn't be nearer the real one than the gap without."], "caution": "Some of these results are doubtful; see the notes after them.", "structure": {"cell": {"a": 6.023, "b": 7.17, "c": 6.193, "alpha": 108.65, "beta": 95.47, "gamma": 114.74}, "sites": [["Ge", "1a", 0, 0, 0], ["Ge", "1a", 0.4404, 0.9417, 0.5485], ["Sb", "1a", 0.1802, 0.4368, 0.7548], ["Sb", "1a", 0.7216, 0.5239, 0.2638], ["F", "1a", 0.0807, 0.7967, 0.8109], ["F", "1a", 0.0995, 0.7778, 0.3207], ["F", "1a", 0.2881, 0.2669, 0.5216], ["F", "1a", 0.3529, 0.2298, 0.067], ["F", "1a", 0.3788, 0.6653, 0.6039], ["F", "1a", 0.5446, 0.8236, 0.2991], ["F", "1a", 0.6603, 0.5635, -0.0304], ["F", "1a", 0.8514, 0.3367, 0.0856], ["F", "1a", 0.875, 0.3357, 0.5156], ["F", "1a", 0.953, 0.0806, 0.7327]], "relaxed_in": "r²SCAN+rVV10", "starting_structure": "a calculated one from the Alexandria database"}, "values": {"has_imaginary_modes": false, "highest_frequency_cm-1": 613, "optical_frequencies_at_gamma_cm-1": [42, 44, 68, 83, 90, 93, 96, 106, 114, 115, 123, 126, 137, 142, 149, 154, 170, 175, 190, 191, 201, 226, 230, 235, 254, 269, 282, 292, 309, 310, 362, 382, 399, 485, 506, 532, 547, 578, 589], "highest_longitudinal_frequency_at_gamma_cm-1": 613, "frequencies_at_zone_boundary_cm-1": {"q = (1/2, 1/2, 0)": [19, 39, 40, 55, 61, 69, 76, 82, 90, 95, 97, 108, 125, 128, 133, 136, 150, 156, 158, 168, 175, 186, 207, 217, 227, 236, 242, 250, 266, 291, 296, 307, 332, 357, 391, 407, 495, 522, 545, 556, 585, 600], "q = (0, 1/2, 1/2)": [26, 40, 47, 52, 60, 64, 76, 84, 89, 90, 109, 114, 119, 123, 129, 140, 151, 157, 161, 169, 177, 186, 204, 210, 230, 233, 241, 263, 265, 290, 294, 312, 315, 353, 402, 437, 508, 522, 535, 541, 588, 590], "q = (1/2, 1/2, 1/2)": [26, 34, 41, 50, 53, 65, 74, 79, 90, 95, 109, 111, 113, 123, 126, 142, 151, 157, 160, 170, 180, 187, 198, 207, 219, 234, 236, 246, 275, 286, 299, 310, 319, 376, 402, 418, 486, 515, 541, 546, 579, 604], "q = (0, 1/2, 0)": [29, 37, 43, 51, 55, 64, 70, 83, 92, 100, 107, 114, 117, 128, 132, 145, 147, 152, 161, 170, 172, 197, 201, 214, 229, 232, 246, 250, 267, 295, 297, 308, 332, 365, 396, 442, 483, 522, 543, 565, 582, 589], "q = (0, 0, 1/2)": [30, 34, 45, 51, 54, 64, 76, 83, 89, 95, 105, 107, 116, 126, 129, 132, 143, 147, 162, 167, 184, 190, 200, 213, 228, 236, 241, 246, 263, 286, 295, 311, 336, 368, 379, 408, 505, 518, 541, 561, 588, 596], "q = (1/2, 0, 1/2)": [30, 34, 45, 54, 56, 62, 71, 74, 81, 86, 100, 107, 116, 123, 132, 133, 136, 145, 168, 170, 173, 195, 201, 210, 233, 236, 242, 259, 270, 278, 294, 319, 321, 363, 379, 427, 484, 517, 544, 571, 576, 596], "q = (1/2, 0, 0)": [31, 36, 40, 49, 54, 70, 71, 84, 91, 98, 102, 107, 112, 121, 127, 136, 147, 154, 165, 167, 177, 185, 196, 211, 226, 233, 241, 260, 272, 294, 299, 309, 319, 356, 391, 436, 506, 519, 537, 556, 580, 592]}, "dispersion_cm-1": {"(ζ, 0, 0)": {"ζ = 0": [0, 0, 0, 42, 45, 68, 83, 90, 93, 97, 106, 115, 115, 125, 127, 138, 143, 149, 157, 172, 186, 190, 200, 225, 229, 235, 246, 265, 270, 282, 296, 309, 341, 373, 396, 424, 497, 524, 546, 557, 578, 592], "ζ = 1/4*": [19, 21, 36, 44, 56, 67, 80, 85, 89, 98, 104, 110, 115, 121, 126, 138, 145, 149, 159, 171, 176, 191, 198, 222, 229, 240, 242, 258, 267, 289, 298, 311, 336, 359, 392, 430, 501, 522, 541, 557, 579, 592], "ζ = 1/2": [31, 36, 40, 49, 54, 70, 71, 84, 91, 98, 102, 107, 112, 121, 127, 136, 147, 154, 165, 167, 177, 185, 196, 211, 226, 233, 241, 260, 272, 294, 299, 309, 319, 356, 391, 436, 506, 519, 537, 556, 580, 592]}, "(0, ζ, 0)": {"ζ = 0": [0, 0, 0, 42, 45, 68, 83, 91, 93, 96, 108, 115, 116, 124, 126, 137, 142, 150, 158, 174, 186, 190, 201, 224, 228, 235, 243, 257, 272, 285, 300, 309, 328, 369, 399, 432, 486, 529, 538, 568, 582, 589], "ζ = 1/4*": [21, 27, 37, 43, 50, 67, 78, 84, 93, 101, 106, 112, 117, 125, 132, 139, 148, 149, 159, 174, 177, 194, 202, 218, 228, 233, 246, 254, 271, 289, 299, 307, 330, 367, 396, 437, 485, 525, 541, 567, 582, 589], "ζ = 1/2": [29, 37, 43, 51, 55, 64, 70, 83, 92, 100, 107, 114, 117, 128, 132, 145, 147, 152, 161, 170, 172, 197, 201, 214, 229, 232, 246, 250, 267, 295, 297, 308, 332, 365, 396, 442, 483, 522, 543, 565, 582, 589]}, "(0, 0, ζ)": {"ζ = 0": [0, 0, 0, 42, 45, 68, 84, 93, 96, 97, 106, 114, 116, 123, 126, 137, 144, 154, 155, 170, 182, 190, 200, 208, 226, 233, 237, 254, 269, 292, 295, 309, 333, 362, 384, 399, 490, 531, 540, 567, 588, 597], "ζ = 1/4*": [14, 21, 36, 45, 48, 66, 78, 89, 91, 96, 106, 111, 116, 124, 128, 134, 145, 150, 157, 171, 181, 190, 201, 210, 227, 231, 240, 252, 265, 289, 295, 310, 335, 365, 381, 404, 496, 526, 540, 564, 588, 596], "ζ = 1/2": [30, 34, 45, 51, 54, 64, 76, 83, 89, 95, 105, 107, 116, 126, 129, 132, 143, 147, 162, 167, 184, 190, 200, 213, 228, 236, 241, 246, 263, 286, 295, 311, 336, 368, 379, 408, 505, 518, 541, 561, 588, 596]}}, "density_of_states": {"bin_width_cm-1": 40, "percent_of_modes": [6, 11, 14, 13, 9, 9, 7, 8, 3, 4, 2, 0, 3, 5, 5, 1]}, "mean_frequency_cm-1": 230, "mean_frequency_by_element_cm-1": {"Ge": 171, "Sb": 149, "F": 258}, "debye_temperature_of_the_mean_frequency_K": 441, "widest_gap_cm-1": 6, "branch_groups": [{"branches": 36, "range_cm-1": [0, 477], "kinetic_energy_percent": {"F": 69, "Ge": 16, "Sb": 15}}, {"branches": 6, "range_cm-1": [483, 613], "kinetic_energy_percent": {"F": 85}}], "zero_point_energy_meV_per_atom": 42.8, "vibrational_free_energy_meV_per_atom": {"50 K": 42, "100 K": 37, "200 K": 19, "298 K": -9, "600 K": -135, "1000 K": -360}, "vibrational_entropy_J_per_K_mol_atoms": {"50 K": 4.8, "100 K": 11.7, "200 K": 23.1, "298 K": 31.4, "600 K": 47.5, "1000 K": 60.0}, "isochoric_heat_capacity_J_per_K_mol_atoms": {"50 K": 7.0, "100 K": 13.2, "200 K": 19.3, "298 K": 21.8, "600 K": 24.0, "1000 K": 24.6}, "isochoric_specific_heat_at_298_K_J_per_g_K": 0.528, "mean_on_site_force_constant_N_per_m": {"Ge": 201, "Sb": 309, "F": 104}, "rms_displacement_along_one_axis_at_298_K_Å": null, "rms_displacement_along_one_axis_at_0_K_Å": null, "rms_displacement_by_axis_at_298_K_Å": null}, "ground_state": {"method": "r²SCAN+rVV10", "program": "dft", "energy_above_hull_meV_per_atom": 35, "magnetic_order": "none"}, "notes_on_the_results": {"notes": ["No mode is imaginary at the wavevectors that were calculated. Between them the interpolation dips to 18i cm⁻¹ in a few modes, which is probably its own error. Calculated directly at q = (1/5, 0, −1/5), where it gave 15i, the lowest mode is 15 cm⁻¹. At its other dips, calculated directly, the lowest mode is 14 cm⁻¹ at q = (1/6, −1/6, 1/6) and 21 cm⁻¹ at q = (−1/4, 1/4, 1/4).", "The zone's boundary is listed only where a wave doubles the cell. The softest mode there has 69% of its kinetic energy on F and 21% on Sb. F moves furthest.", "The displacements are unsettled and may be far off, and the sums at 50 to 200 K are less sure than the rest, since they rest on the longest waves, which the interpolation makes too soft.", "The dispersion's lines are in the reciprocal axes of the conventional cell, and run from Γ up to the wave that doubles the primitive cell. A point with * is interpolated, which is least sure for the lowest branches, and can make a real mode imaginary. At ζ = 0 the longitudinal modes have their shift for that direction. Here the interpolation may well make the lowest modes too soft.", "The remaining notes are on the crystal's structure and ground state.", "The crystal's relaxation moved far from the starting structure."]}, "run_times": {"this_property": ["r²SCAN+rVV10 single point, 87 runs (14 atoms): from 15 s to 35 s (both of those: 4×4×4 k-mesh) on 4 vCPUs (AMD EPYC), summing to 31 min.", "r²SCAN+rVV10 single point, 421 runs: from 9 s (28 atoms, 32 k-points) to 49 s (84 atoms, 12 k-points) on 16 vCPUs (AMD EPYC), summing to 2.1 h.", "r²SCAN DFPT permittivity and Born charges with their ground state (14 atoms, 48 k-points, further k-points of its own for the field's response): 14 s on 16 vCPUs (AMD EPYC).", "phonopy, phonon spectrum and thermal properties from given force constants (14 atoms): 23 s on 4 vCPUs (Intel Xeon).", "phonopy, phonon density of states from given force constants (14 atoms): 8 s on 4 vCPUs (Intel Xeon).", "phonopy, phonon dispersion from given force constants (14 atoms): 1 s on 4 vCPUs (Intel Xeon).", "Together these used 35 vCPU-hours."]}}